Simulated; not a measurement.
{"formula": "CsGeI3", "space_group": "R3m", "property": "lattice thermal conductivity", "of": {"temperature_K": 300}, "method": {"name": "harmonic phonons by finite displacements in r²SCAN+rVV10", "program": "Our DFT code for the forces and phonopy 4.13 for the interpolation, with our own scripts for the force constants and sums", "known_error": "In our tests of r²SCAN, 11 of 136 crystals with a measured structure had an imaginary mode, and in 7 crystals whose lowest mode was at 20i to 73i cm⁻¹, VASP's lay within 9 cm⁻¹ of it."}, "notes": ["Wavevectors q are in the reciprocal axes of the conventional cell.", "The values leave out spin–orbit coupling."], "caution": "Some of these results are doubtful; see the notes after them.", "values": {"conductivity_W_per_m_K": null}, "structure": {"cell": {"a": 8.323, "c": 10.508}, "sites": [["Cs", "3a", 0, 0, 0], ["Ge", "3a", 0, 0, 0.4681], ["I", "9b", 0.1657, 0.8343, 0.3367]], "relaxed_in": "r²SCAN+rVV10", "starting_structure": "a measured one from the Crystallography Open Database"}, "ground_state": {"method": "r²SCAN+rVV10", "program": "our DFT code", "energy_above_hull_meV_per_atom": 0, "magnetic_order": "none"}, "notes_on_the_results": {"notes": ["No conductivity was calculated, since the Boltzmann equation needs every phonon to be real.", "There are imaginary modes at 1 of the 4 wavevectors that were calculated. The lowest calculated mode is 8i cm⁻¹ at q = (0, 0, 3/2). It has 98% of its kinetic energy on I. I moves furthest. So the crystal would probably distort at 0 K, unless zero-point motion prevents it. Heat can make such a structure stable, which harmonic phonons can't show.", "The remaining notes are on the crystal's structure and ground state.", "At its size, the gap in r²SCAN+rVV10 is typically 20 to 40% too narrow, by our tests, and can be under half the real one."]}, "run_times": {"this_property": ["Our DFT code, r²SCAN+rVV10 single point (5 atoms, 256 k-points): 18 s on 4 vCPUs (AMD EPYC).", "Our DFT code, r²SCAN+rVV10 single point, 30 runs: from 11 s (5 atoms, 256 k-points) to 23 s (10 atoms, 128 k-points) on 16 vCPUs (AMD EPYC), summing to 9.0 min.", "Our DFT code, r²SCAN DFPT permittivity and Born charges with their ground state (5 atoms, 108 k-points, 256-point k-mesh for the density and further k-points of its own for the field's response): 2.4 min on 4 vCPUs (AMD EPYC).", "phonopy, phonon spectrum and thermal properties from given force constants (5 atoms): 1 s on 4 vCPUs (Intel Xeon).", "phonopy, phonon density of states from given force constants (5 atoms): 1 s on 4 vCPUs (Intel Xeon).", "Together these used 2.6 vCPU-hours."]}}